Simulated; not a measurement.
{"formula": "Sr2AgAu3Al4", "space_group": "P-4m2", "property": "Bader charges", "method": {"name": "r²SCAN, with Bader's analysis of the density", "program": "our DFT code", "known_error": "In our tests on over 100 crystals, our DFT code's and VASP's mean charges of an element differed by 0.01 e in the median, and by about 0.3 e at most, in perchlorates, where our DFT code's match a calculation with all the electrons."}, "notes": ["Sites are numbered by element in the order of the structure's list, and are given only where an element's atoms differ by 0.05 e or more.", "A Bader charge is not an oxidation state: in a salt it's usually smaller, and in an alloy it also counts how the atoms share the space.", "Our own script averages the atoms' charges, and gives any maximum of the density on a bond between two like atoms of a non-metal or metalloid to those atoms.", "Electrons between the atoms, as in an electride, count as an atom's unless the density has a maximum there.", "The values leave out spin–orbit coupling."], "structure": {"cell": {"a": 4.479, "c": 10.627}, "sites": [["Sr", "2g", 0, 0.5, 0.2504], ["Ag", "1a", 0, 0, 0], ["Au", "1b", 0.5, 0.5, 0], ["Au", "2g", 0, 0.5, 0.6288], ["Al", "1c", 0.5, 0.5, 0.5], ["Al", "1d", 0, 0, 0.5], ["Al", "2g", 0, 0.5, 0.8726]], "relaxed_in": "r²SCAN", "starting_structure": "a calculated one from the Alexandria database"}, "values": {"mean_charges_e": {"Sr": 1.4, "Ag": -1.11, "Au": -2.48, "Al": 1.43}, "charges_of_unlike_sites_e": {"Au1": -1.92, "Au2": -2.75, "Al1": 1.51, "Al2": 1.52, "Al3": 1.35}, "mean_basin_volumes_Å3": {"Sr": 18.8, "Ag": 25.8, "Au": 35.3, "Al": 10.9}}, "ground_state": {"method": "r²SCAN", "program": "our DFT code", "energy_above_hull_meV_per_atom": 2, "magnetic_order": "none"}, "run_times": {"this_property": ["Our DFT code, r²SCAN single point with Bader charges (10 atoms, 432 k-points): 36 s on 4 vCPUs (AMD EPYC)."]}}